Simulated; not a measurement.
{"formula": "NaAl(CN2)2", "space_group": "Pbcn", "property": "refractive index and optical absorption", "method": {"name": "r²SCAN by independent particles, moved to HSE06's gap, without excitons, local fields, phonons or spin–orbit coupling", "program": "dft", "known_error": "In our tests on 54 crystals with direct gaps over 1.2 eV, it missed the refractive index measured below the gap by 3% on average, while Abbe numbers were about a quarter too high, and absorption near the edge was often only half the measured."}, "notes": ["Local fields, which are strong in a molecule or a molecular ion, would lower the index most along its bonds, and can halve the birefringence.", "The remaining notes are on the crystal's structure and ground state.", "The gap in r²SCAN is typically 20 to 30% too narrow, by our tests."], "structure": {"cell": {"a": 9.157, "b": 6.891, "c": 5.513}, "sites": [["Na", "4c", 0, 0.1179, 0.25], ["Al", "4c", 0, 0.6113, 0.25], ["C", "8d", 0.243, 0.3621, 0.0953], ["N", "8d", 0.1138, 0.4084, 0.0622], ["N", "8d", 0.1304, 0.1791, 0.625]], "relaxed_in": "r²SCAN", "starting_structure": "a guess, made by putting other elements into another crystal's structure, and relaxing or resizing it with learned potentials"}, "values": {"refractive_index_at_long_wavelengths": 1.89, "electronic_permittivity": 3.56, "refractive_index_at_589_nm": 1.92, "refractive_index_at_589_nm_by_polarisation": {"along a": 2.33, "along b": 1.7, "along c": 1.66}, "birefringence_at_long_wavelengths": 0.624, "birefringence_at_589_nm": 0.671, "abbe_number": 34, "onset_of_direct_absorption_at_1_per_μm_eV": 5.45, "onset_above_band_gap_eV": 0.51, "onset_of_direct_absorption_at_10_per_μm_eV": 6.06, "direct_absorption_at_589_nm_per_μm": 0, "efficiency_of_an_ideal_solar_cell_0.5_μm_thick_by_direct_absorption_percent": 0.0}, "ground_state": {"method": "r²SCAN", "program": "dft", "energy_above_hull_meV_per_atom": 0, "magnetic_order": "none"}, "notes_on_the_results": {"notes": ["Every transition is moved up by 0.81 eV, which makes the least direct gap 4.95 eV, as in HSE06. That is also its band gap.", "The transition across r²SCAN's least direct gap, at Γ, is weak: its Kane energy 2|p|²/m is 0.04 eV, as a mean over polarisations (0.00 along a, 0.00 along b and 0.11 along c). The first transition at that point whose mean Kane energy is 1 eV or more lies 0.79 eV higher.", "Direct absorption that is under 1 per μm, but can still matter in a thick piece, begins at the least direct gap of 4.95 eV.", "Some polarisation reaches 1 per μm at 5.42 eV, and at 5.70 eV all of them do, a spread of 0.28 eV. By axis, it is first reached at 5.44 eV along a, 5.42 eV along b and 5.70 eV along c.", "Up to 12 eV, the mean ε₂, smoothed by 0.1 eV, has a peak of 8.3 at 8.2 eV.", "The onsets share the error of HSE06's gap. In our tests on crystals other than halides to which it gave 4 to 6 eV, HSE06 missed 14 measured band gaps by 0.4 eV on average, nearly always too narrow, and 28 edges of absorption by as much, either way."]}, "run_times": {"this_property": ["HSE06 single point with band energies (32 atoms, 18 k-points, bands at 7 k-points): 20 s on 16 vCPUs (Intel Xeon).", "r²SCAN single point with independent-particle optics (32 atoms, 48 k-points, 24-point k-mesh for the optics, 162 bands, k·p interpolation between the k-points): 2.2 min on 4 vCPUs (Intel Xeon).", "r²SCAN single point with independent-particle optics (32 atoms, 48 k-points, 1 k-point for the optics, 51 empty bands): 44 s on 4 vCPUs (Intel Xeon).", "Together these used 17 vCPU-minutes."]}}